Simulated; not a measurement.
{"formula": "V2IrPd5", "space_group": "Amm2", "property": "orbital make-up of the electronic states", "method": {"name": "r²SCAN, with Löwdin's projections of the states", "program": "our DFT code", "known_error": "In our tests on 61 crystals, our DFT code and VASP agreed within 0.05 eV on a centre and 1 point on a share nine times in ten, but another choice of orbitals often changes a share by 10 to 60% of itself, and typically moves a centre by 0.1 eV, or by 0.3 for an early metal's d and 0.7 for a metal's p."}, "notes": ["Our DFT code projects the states on free atoms' orbitals, made orthogonal by Löwdin's method, and our own script averages over energy, so counts and shares are approximate.", "A shell's centre is the mean energy of the middle 80% of its filled states, over all its element's atoms, and its marks are the means around their 10% and 90% points. Its count includes its share of the bonds, so a formally empty shell has one too.", "Energies are from the Fermi level, and states are counted down to −12 eV, or −17 for V 3d. A shell may have gaps between its marks, so its centre is a mean and needn't be a level. Weight in a distant band can pull a mark far out, and the centre too.", "Densities of states are of both spins, and are converged to about 5%, except beside narrow peaks and in dips. Those at the Fermi level are averaged over about 0.1 eV, so beside a steep edge they take in its tail.", "The rest of the states lies in shells that aren't named, such as most elements' outer s, or in no orbital, as between the atoms. Most metals' empty p shells aren't projected on, so their neighbours' counts and shares take in part of that weight.", "These states are calculated without spin–orbit coupling, which would split Ir 5d.", "The remaining notes are on the crystal's structure and ground state.", "r²SCAN can give a metal moments that are too large, or that the real one lacks, and can choose the wrong order."], "caution": "The crystal's structure or ground state is in some doubt; see the notes after the results.", "structure": {"cell": {"a": 4.413, "b": 5.417, "c": 9.592}, "sites": [["V", "2a", 0, 0, 0], ["V", "2b", 0.5, 0, 0.3473], ["Ir", "2a", 0, 0, 0.4997], ["Pd", "2b", 0.5, 0, 0.8436], ["Pd", "4d", 0, 0.2469, 0.2527], ["Pd", "4e", 0.5, 0.2479, 0.0894]], "relaxed_in": "r²SCAN", "starting_structure": "a calculated one from the Open Quantum Materials Database"}, "values": {"filled_shells": {"V 3d": {"electrons_per_atom": 3.7, "centre_eV": -2.16, "lower_mark_eV": -5.0, "upper_mark_eV": -0.3}, "Ir 5d": {"electrons_per_atom": 8.0, "centre_eV": -3.06, "lower_mark_eV": -5.4, "upper_mark_eV": -0.8}, "Pd 4d": {"electrons_per_atom": 9.2, "centre_eV": -3.38, "lower_mark_eV": -5.3, "upper_mark_eV": -1.2}}, "states_at_the_fermi_level_per_eV_per_atom": 0.72, "mean_states_per_eV_per_atom_in_ranges_from_the_fermi_level": {"−1.5 to 0 eV": 1.0, "−0.3 to 0 eV": 0.86, "0 to 0.3 eV": 0.74, "0 to 1.5 eV": 0.97}, "shares_at_the_fermi_level_percent": {"V 3d": 43, "Pd 4d": 34, "Ir 5d": 12, "the rest": 11}, "states_at_the_fermi_level_per_eV_per_atom_of_its_element": {"V 3d": 1.26, "Ir 5d": 0.69, "Pd 4d": 0.39}}, "ground_state": {"method": "r²SCAN", "program": "our DFT code", "energy_above_hull_meV_per_atom": 56, "magnetic_order": "antiferromagnetic", "kind_of_order_is_decided_in_this_method": false}, "notes_on_the_results": {"notes": ["Within 1.5 eV of the Fermi level the density of states, per eV and atom and averaged over about 0.1 eV, is highest (1.27) at +1.40 eV. Within 1.5 eV of the Fermi level it is lowest (0.72) at the Fermi level.", "The remaining notes are on the crystal's structure and ground state.", "The magnetic order is undecided, since the lowest states are too close to rank with confidence.", "In its magnetic order, a distortion shifts atoms by up to 0.01 Å, which is averaged out in the structure that is given."]}, "run_times": {"this_property": ["Our DFT code, r²SCAN single point with density of states (16 atoms, 256 k-points, 1,568-point k-mesh for the density of states, spin-polarised): 4.0 min on 16 vCPUs (AMD EPYC)."]}}